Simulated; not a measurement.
{"material": "Zr₂Rh on ZnO(10-10)", "family": "contacts to zinc oxide and gallium oxide", "design": {"semiconductor": "ZnO", "face": "(10-10)", "contact": "Zr2Rh"}, "name": "Zr₂Rh on ZnO(10-10)", "semiconductor": "ZnO", "semiconductor_face": "(10-10)", "contact": "Zr2Rh", "contact_structure": "relaxed from COD 1524522", "contact_space_group": "I4/mcm", "spin": "none, so any magnetic order is left out", "terminating_element": null, "segregated_element": null, "method": "Periodic cells of alternating semiconductor and contact, each with two interfaces and its own orientation of the contact, which takes the strain. The learned potential PET-MAD chose each cell's endings and arrangement. Our DFT code then relaxed all but the semiconductor's middle in r²SCAN (PAW, 480 eV). A barrier joins r²SCAN's Fermi level to the bulk's HSE06 band edges through the electrostatic potential in that middle, with spin–orbit coupling in the valence edge. It and the interface energy are means of the cell's two interfaces. The interface energy is against the bulk semiconductor and the strained contact, whose strain energy is the learned potential's, at the chemical potentials given, which are in the middle of any range that is left free, and against the pure element for any added atoms. That with no reservoir has each cell at the potentials that favour it least, of those that the two crystals allow. A relaxation has settled once its forces are under 0.12 eV/Å and the next step promises under 0.03 eV, or once they are under 0.35 eV/Å and two steps have gained under 0.03 eV.", "check_against_measurements": {"summary": "This method failed its comparison with measurements on such contacts. Against published electron barriers of 28 contacts on ZnO and β-Ga₂O₃, it was 0.57 eV off (root mean square), and 0.28 eV too low on average. The difference between two contacts was 0.75 eV off, which is worse than the 0.25 eV of predicting none, as it makes barriers vary with the metal far more than measured ones do. Compounds and interface energies are unchecked. That comparison came before the search was made to favour stoichiometric faces, and a rerun of most of its cases was still worse than predicting none. The calculated gaps of ZnO and β-Ga₂O₃ are only 2.50 and 4.19 eV, against a measured 3.35 (as quoted in Allen's thesis, University of Canterbury, 2008) and 4.88 (as quoted by Mock et al., Physical Review B 96, 245205, 2017), so hole barriers are probably too low. So these values are this method's, and aren't known to be a real contact's.", "properties": {}}, "notes": ["every interface is clean and at 0 K; the search lets the outer 3 to 4 Å of each crystal mix, which for a reactive metal can take up most or all of the contact, as that may be only 11 Å thick", "the search is short and can miss the lowest arrangement, and the barriers have no image lowering or band bending", "the k-mesh is shifted to leave out the zone's centre, so states at a band's very edge aren't sampled; a negative barrier means that the Fermi level lies in the band, and its size is rough", "VASP supplied the band edges' small steps from the k-mesh to the true extrema, and the spin–orbit shift", "in choosing the cells, any more or less O than a stoichiometric face has was priced at whichever end of the semiconductor's range of chemical potentials favours it least"], "caution": "Some of these results are doubtful; see the notes after them.", "electron_barrier_eV": -0.22, "hole_barrier_eV": 2.72, "hse06_band_gap_eV": 2.5, "interface_energy_J_per_m2": -2.98, "interface_energy_with_no_reservoir_J_per_m2": -1.52, "values_are": "means over the cells", "cells_without_a_result": 0, "barrier_standard_error_eV": 0.36, "barrier_standard_error_is": "from the difference between a cell's two interfaces", "chemical_potentials_against_the_elements_eV": {"Zn": -1.64, "O": -1.64, "Zr": -0.44, "Rh": -0.89}, "cells": [{"contact_face": "(110)", "contact_strains_percent": [2.3, -4.5], "area_angstrom2": 50.8, "formula": "O48Rh13Zn44Zr32", "electron_barrier_eV": -0.22, "hole_barrier_eV": 2.72, "interface_energy_J_per_m2": -2.98, "rough_electron_barriers_at_the_semiconductors_upper_and_lower_faces_from_the_field_in_its_middle_eV": [0.13, -0.58], "k_mesh": [6, 4, 1], "largest_force_eV_per_angstrom": 0.113, "relaxation_settled": true, "thickest_mixed_layer_angstrom": 3.5, "contact_atoms": 45, "contact_atoms_over_3.6_angstrom_from_the_semiconductors": 20, "structure_from_the_learned_potential": {"lattice_angstrom": [[0.0, 5.226, 0.0], [-9.716, 0.0, 0.0], [2.523, -0.287, 38.998]], "species": ["Zr", "Zr", "Zr", "Zr", "Zr", "Zr", "O", "O", "O", "Rh", "Zr", "Zn", "Zn", "Zn", "O", "Zr", "O", "O", "Zr", "Zn", "Zn", "O", "Zn", "Zn", "O", "O", "O", "O", "O", "Zn", "Zn", "Zn", "Zn", "O", "Zn", "O", "Zn", "O", "Zn", "O", "Zn", "O", "Zn", "O", "Zn", "O", "Zn", "O", "Zn", "O", "Zn", "O", "Zn", "O", "Zn", "O", "Zn", "O", "Zn", "O", "Zn", "O", "Zn", "O", "Zn", "O", "Zn", "O", "Zn", "O", "Zn", "O", "Zn", "O", "Zn", "O", "Zn", "O", "Zn", "O", "Zn", "Zn", "Zn", "O", "O", "O", "O", "O", "O", "Zn", "Zn", "Zn", "Zn", "Zn", "Zn", "Zr", "O", "O", "Zn", "O", "Zr", "O", "Zr", "O", "O", "Zr", "Zr", "Zr", "Zr", "Rh", "Rh", "Rh", "Rh", "Zr", "Zr", "Zr", "Zr", "Zr", "Zr", "Zr", "Zr", "Rh", "Rh", "Rh", "Rh", "Zr", "Zr", "Zr", "Zr", "Zr", "Zr", "Zr", "Zr", "Rh", "Rh", "Rh", "Rh"], "cartesian_positions_angstrom": [[-0.072, 0.788, -14.486], [-4.902, 3.397, -14.328], [-1.557, 3.4, -13.006], [-8.277, 3.518, -13.054], [-6.605, 0.724, -13.106], [-3.476, 0.81, -12.752], [-1.418, 1.359, -12.906], [-4.958, 4.649, -12.657], [-2.293, 4.66, -11.535], [-5.214, 2.788, -11.535], [-0.354, 0.606, -11.223], [-7.638, 1.919, -10.812], [-7.425, 4.61, -10.587], [-5.375, 0.753, -10.023], [-1.485, 2.349, -10.287], [-3.223, 3.514, -9.901], [-3.641, 0.146, -9.347], [-0.565, 5.064, -9.298], [-9.621, 3.192, -9.39], [-6.222, 3.054, -9.162], [-6.527, 0.082, -7.693], [-3.186, 3.177, -7.734], [-3.31, 0.032, -7.436], [-0.051, 5.263, -7.33], [-6.415, 3.313, -7.278], [-9.678, 3.137, -7.377], [-8.107, 0.608, -6.573], [-4.93, 0.644, -6.565], [-1.698, 0.612, -6.527], [-4.761, 2.607, -6.536], [-1.711, 2.593, -6.542], [-7.994, 2.57, -6.451], [-4.87, 0.008, -4.67], [-4.83, 3.251, -4.694], [-1.627, -0.008, -4.609], [-1.625, 3.241, -4.721], [-8.086, 0.005, -4.644], [-8.101, 3.258, -4.651], [-6.478, 2.62, -3.74], [-6.478, 0.64, -3.74], [-3.239, 2.62, -3.74], [-3.239, 0.64, -3.74], [0.0, 2.62, -3.74], [0.0, 0.64, -3.74], [-3.239, 0.008, -1.87], [-3.239, 3.253, -1.87], [0.0, 0.008, -1.87], [0.0, 3.253, -1.87], [-6.478, 0.008, -1.87], [-6.478, 3.253, -1.87], [-4.858, 2.62, -0.935], [-4.858, 0.64, -0.935], [-1.619, 2.62, -0.935], [-1.619, 0.64, -0.935], [-8.097, 2.62, -0.935], [-8.097, 0.64, -0.935], [-1.619, 0.008, 0.935], [-1.619, 3.253, 0.935], [-8.097, 0.008, 0.935], [-8.097, 3.253, 0.935], [-4.858, 0.008, 0.935], [-4.858, 3.253, 0.935], [-3.239, 2.62, 1.87], [-3.239, 0.64, 1.87], [0.0, 2.62, 1.87], [0.0, 0.64, 1.87], [-6.478, 2.62, 1.87], [-6.478, 0.64, 1.87], [0.0, 0.008, 3.74], [0.0, 3.253, 3.74], [-6.478, 0.008, 3.74], [-6.478, 3.253, 3.74], [-3.239, 0.008, 3.74], [-3.239, 3.253, 3.74], [-1.618, 2.634, 4.672], [-1.613, 0.649, 4.695], [-8.097, 2.623, 4.652], [-8.102, 0.638, 4.692], [-4.858, 2.617, 4.649], [-4.863, 0.637, 4.663], [-8.081, 5.215, 6.511], [-4.881, 5.224, 6.497], [-1.656, 5.268, 6.538], [-4.889, 3.231, 6.524], [-1.577, 3.282, 6.552], [-8.08, 3.224, 6.548], [-3.277, 0.745, 7.435], [-6.481, 0.587, 7.52], [-9.699, 0.627, 7.598], [-3.306, 2.734, 7.558], [-9.662, 2.786, 7.582], [-6.454, 2.554, 7.596], [-6.653, 4.463, 9.025], [-3.513, 4.957, 9.109], [-1.774, 3.189, 9.405], [-9.716, 0.617, 9.638], [-7.625, 0.558, 10.209], [-4.635, 1.222, 10.201], [-9.281, 3.173, 10.312], [-1.977, 0.434, 10.404], [-6.364, 2.098, 10.711], [-6.05, 3.97, 11.453], [-3.206, 1.763, 11.571], [-3.389, 3.742, 11.721], [-9.583, 0.637, 11.816], [-7.902, 4.632, 12.149], [-1.454, 4.458, 12.188], [-4.831, 4.208, 13.164], [-9.633, 1.913, 13.416], [-4.894, 1.624, 13.929], [-2.366, 0.606, 14.173], [-7.256, 2.98, 14.309], [-9.67, 4.407, 14.536], [-7.123, 0.41, 15.085], [-2.479, 3.08, 15.134], [-4.049, 0.442, 16.523], [-8.794, 3.071, 16.652], [-5.588, 3.076, 16.568], [-0.897, 0.512, 16.669], [-2.445, 3.089, 18.127], [-7.242, 0.474, 18.142], [-4.839, 1.775, 18.993], [-9.697, 4.394, 18.953], [-2.42, 0.472, 18.995], [-7.264, 3.084, 18.973], [-4.84, 4.391, 19.721], [-9.703, 1.784, 19.744], [-1.572, 4.372, 21.307], [-6.442, 1.779, 21.286], [-3.236, 1.799, 21.302], [-8.14, 4.432, 21.302], [-9.741, 1.786, 22.824], [-4.807, 4.421, 22.874], [-2.372, 0.556, 23.548], [-7.291, 3.107, 23.559], [-9.744, 4.356, 23.68], [-4.846, 1.814, 23.603]]}, "structure_relaxed_in_r2scan": {"lattice_angstrom": [[0.0, 5.226, 0.0], [-9.716, 0.0, 0.0], [2.58, -0.293, 38.982]], "species": ["Zr", "Zr", "Zr", "Zr", "Zr", "Zr", "O", "O", "O", "Rh", "Zr", "Zn", "Zn", "Zn", "O", "Zr", "O", "O", "Zr", "Zn", "Zn", "O", "Zn", "Zn", "O", "O", "O", "O", "O", "Zn", "Zn", "Zn", "Zn", "O", "Zn", "O", "Zn", "O", "Zn", "O", "Zn", "O", "Zn", "O", "Zn", "O", "Zn", "O", "Zn", "O", "Zn", "O", "Zn", "O", "Zn", "O", "Zn", "O", "Zn", "O", "Zn", "O", "Zn", "O", "Zn", "O", "Zn", "O", "Zn", "O", "Zn", "O", "Zn", "O", "Zn", "O", "Zn", "O", "Zn", "O", "Zn", "Zn", "Zn", "O", "O", "O", "O", "O", "O", "Zn", "Zn", "Zn", "Zn", "Zn", "Zn", "Zr", "O", "O", "Zn", "O", "Zr", "O", "Zr", "O", "O", "Zr", "Zr", "Zr", "Zr", "Rh", "Rh", "Rh", "Rh", "Zr", "Zr", "Zr", "Zr", "Zr", "Zr", "Zr", "Zr", "Rh", "Rh", "Rh", "Rh", "Zr", "Zr", "Zr", "Zr", "Zr", "Zr", "Zr", "Zr", "Rh", "Rh", "Rh", "Rh"], "cartesian_positions_angstrom": [[-0.162, 0.771, -14.53], [-4.982, 3.396, -14.343], [-1.622, 3.376, -12.98], [-8.374, 3.57, -13.121], [-6.675, 0.78, -13.168], [-3.561, 0.788, -12.758], [-1.513, 1.339, -12.958], [-5.081, 4.656, -12.683], [-2.35, 4.681, -11.528], [-5.192, 2.754, -11.546], [-0.346, 0.597, -11.297], [-7.622, 1.957, -10.827], [-7.444, 4.631, -10.609], [-5.389, 0.792, -9.978], [-1.514, 2.342, -10.339], [-3.233, 3.51, -9.904], [-3.668, 0.136, -9.325], [-0.474, 5.086, -9.334], [-9.641, 3.165, -9.44], [-6.244, 3.106, -9.168], [-6.507, 0.126, -7.671], [-3.172, 3.174, -7.734], [-3.295, 0.034, -7.437], [-0.029, 5.265, -7.37], [-6.39, 3.367, -7.255], [-9.665, 3.155, -7.4], [-8.105, 0.631, -6.573], [-4.9, 0.666, -6.544], [-1.672, 0.611, -6.533], [-4.746, 2.627, -6.543], [-1.682, 2.592, -6.555], [-7.984, 2.601, -6.474], [-4.872, 0.009, -4.679], [-4.83, 3.255, -4.679], [-1.626, -0.006, -4.628], [-1.624, 3.24, -4.72], [-8.084, 0.008, -4.668], [-8.102, 3.261, -4.645], [-6.478, 2.62, -3.74], [-6.478, 0.64, -3.74], [-3.239, 2.62, -3.74], [-3.239, 0.64, -3.74], [0.0, 2.62, -3.74], [0.0, 0.64, -3.74], [-3.239, 0.008, -1.87], [-3.239, 3.253, -1.87], [0.0, 0.008, -1.87], [0.0, 3.253, -1.87], [-6.478, 0.008, -1.87], [-6.478, 3.253, -1.87], [-4.858, 2.62, -0.935], [-4.858, 0.64, -0.935], [-1.619, 2.62, -0.935], [-1.619, 0.64, -0.935], [-8.097, 2.62, -0.935], [-8.097, 0.64, -0.935], [-1.619, 0.008, 0.935], [-1.619, 3.253, 0.935], [-8.097, 0.008, 0.935], [-8.097, 3.253, 0.935], [-4.858, 0.008, 0.935], [-4.858, 3.253, 0.935], [-3.239, 2.62, 1.87], [-3.239, 0.64, 1.87], [0.0, 2.62, 1.87], [0.0, 0.64, 1.87], [-6.478, 2.62, 1.87], [-6.478, 0.64, 1.87], [0.0, 0.008, 3.74], [0.0, 3.253, 3.74], [-6.478, 0.008, 3.74], [-6.478, 3.253, 3.74], [-3.239, 0.008, 3.74], [-3.239, 3.253, 3.74], [-1.619, 2.635, 4.68], [-1.612, 0.652, 4.685], [-8.097, 2.628, 4.678], [-8.104, 0.64, 4.698], [-4.855, 2.625, 4.675], [-4.864, 0.646, 4.653], [-8.109, 5.239, 6.549], [-4.887, 5.254, 6.508], [-1.652, 5.292, 6.559], [-4.877, 3.259, 6.529], [-1.587, 3.311, 6.519], [-8.089, 3.25, 6.548], [-3.276, 0.784, 7.42], [-6.494, 0.626, 7.514], [-9.722, 0.658, 7.622], [-3.281, 2.767, 7.597], [-9.699, 2.809, 7.575], [-6.459, 2.591, 7.597], [-6.556, 4.512, 9.049], [-3.553, 4.948, 9.071], [-1.707, 3.21, 9.485], [-9.684, 0.753, 9.696], [-7.618, 0.557, 10.239], [-4.653, 1.176, 10.169], [-9.057, 3.275, 10.058], [-1.955, 0.312, 10.345], [-6.349, 2.1, 10.806], [-6.05, 3.977, 11.521], [-3.223, 1.696, 11.538], [-3.422, 3.664, 11.744], [-9.606, 0.558, 11.83], [-7.897, 4.616, 12.211], [-1.509, 4.385, 12.209], [-4.826, 4.156, 13.231], [-9.656, 1.889, 13.407], [-4.962, 1.557, 13.88], [-2.406, 0.594, 14.101], [-7.317, 2.936, 14.226], [-9.625, 4.474, 14.476], [-7.109, 0.425, 15.164], [-2.434, 3.045, 15.158], [-4.012, 0.374, 16.474], [-8.774, 3.08, 16.607], [-5.573, 3.041, 16.546], [-0.842, 0.522, 16.667], [-2.46, 3.069, 18.107], [-7.25, 0.463, 18.15], [-4.864, 1.729, 18.885], [-9.714, 4.372, 18.873], [-2.43, 0.452, 18.932], [-7.26, 3.095, 18.986], [-4.84, 4.348, 19.758], [-9.72, 1.764, 19.738], [-1.608, 4.339, 21.244], [-6.474, 1.722, 21.272], [-3.286, 1.778, 21.233], [-8.176, 4.4, 21.273], [-9.785, 1.731, 22.74], [-4.824, 4.45, 22.796], [-2.393, 0.546, 23.522], [-7.29, 3.061, 23.563], [-9.779, 4.267, 23.716], [-4.828, 1.855, 23.639]]}}], "notes_on_the_results": {"notes": ["in cell 1 one or more of the contact's atoms have at least four O neighbours, as in their oxide, which the mixed layer's thickness can miss; the barrier is that of this reacted interface", "at electron barriers under 0.37 eV the Fermi level is inside r²SCAN's own conduction band, whose electrons may hold the barrier up", "in its cell the two crystals have mixed, so the interface isn't abrupt: the barrier there is that of the mixed layer found, and not of the contact's own crystal and face, and the interface energy includes the heat of that reaction, as far as this thin cell and short search let it go", "the search could add or remove atoms at the chemical potentials given, as if from a reservoir, and the interface energy includes what that gained; had the two crystals been their only source, with pure elements left over, the same cells would give −1.52 J/m², or less if those elements reacted in turn"]}, "run_times": ["structure search with the learned potential PET-MAD, 2 runs (129 to 137 atoms): 444 to 519 s each on 16 vCPUs (AMD EPYC, Intel Xeon).", "r²SCAN relaxation in our DFT code (137 atoms): 308 s on 16 vCPUs (Intel Xeon).", "r²SCAN single point in our DFT code (137 atoms): 1,260 s on 16 vCPUs (Intel Xeon)."]}